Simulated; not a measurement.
{"formula": "Cr3Ga", "space_group": "Fm-3m", "property": "band gap", "method": {"name": "HSE06, without phonons or spin–orbit coupling", "program": "our DFT code", "known_error": "In our tests HSE06 closed several narrow gaps, of up to 0.3 eV, and an optical one of 0.75 eV. A zero can also be false where the real crystal has a lower symmetry."}, "notes": ["The remaining notes are on the crystal's structure and ground state.", "r²SCAN puts the magnetic metals Cr, Fe and Co too low in energy beside many of their compounds, so one that has been made can seem unstable, most of all where that element is among its competing phases.", "r²SCAN can give a metal moments that are too large, or that the real one lacks, and can choose the wrong order.", "r²SCAN's large moments on Cr made several metals' volumes over 5% too large in our tests."], "structure": {"cell": {"a": 6.009}, "sites": [["Cr", "4a", 0, 0, 0], ["Cr", "8c", 0.25, 0.25, 0.25], ["Ga", "4b", 0.5, 0.5, 0.5]], "relaxed_in": "r²SCAN", "starting_structure": "a calculated one from the Alexandria database"}, "values": {"band_gap_eV": 0.0}, "ground_state": {"method": "r²SCAN", "program": "our DFT code", "energy_above_hull_meV_per_atom": 21, "band_gap_eV": 0.0, "magnetic_order": "ferrimagnetic"}, "repeats": [{"of": "relaxation and ground state", "report": ["VASP relaxed Cr₃Ga again in r²SCAN, from our DFT code's structure but with its own starting spins, with VASP's own PAW files and energies of the elements. Our DFT code's values are in brackets.", "It has space group Fm-3m, with a = 6.013 Å (6.009 Å).", "Formation energy: −0.052 eV per atom (−0.052).", "Volume: 13.59 Å³ per atom (13.56).", "Gap in HSE06: 0.00 eV (0.00).", "Gap in r²SCAN: 0.00 eV (0.00).", "Net moment: 2.97 μB per formula unit (2.98).", "Largest site moment: 2.76 μB (2.76).", "Magnetism: ferrimagnetic, with a net moment of 2.97 μB per formula unit (μ₀M = 0.638 T). Spins are opposed in all of the Cr1–Cr2 pairs at 2.60 Å and in none of the Cr2–Cr2 pairs at 3.01 Å. The moments within atomic spheres, whose radii are about 0.4 of each atom's shortest bond and so grow with it, are Cr1 −2.71, Cr2 2.76, Ga −0.04 μB.", "This is the lowest state found from eight collinear starts. On the structure relaxed from parallel spins, rougher runs with fewer k-points give the states these energies in meV per Cr, by the share of pairs that are opposed: this order (all of Cr1–Cr2 at 2.60 Å and none of Cr2–Cr2 at 3.01 Å), 0; 3/4 of Cr1–Cr2 at 2.60 Å and half of Cr2–Cr2 at 3.01 Å, +217; half of Cr1–Cr2 at 2.60 Å and all of Cr2–Cr2 at 3.01 Å, +299. Some spins of a parallel start turned over by themselves, so there is no relaxed parallel state to compare with. The list leaves out further states, from +404 up."], "run_times": {"this_calculation": ["The learned potential PET-OMat, finite-difference Hessian to precondition DFT's relaxation, 3 runs: from 7 s to 8 s (both of those: 4 atoms) on 4 vCPUs (AMD EPYC), summing to 22 s.", "Our DFT code, HSE06 single point with band energies (4 atoms, 4×4×4 k-mesh, bands at 2 k-points, spin-polarised): 7 s on 16 vCPUs (Intel Xeon)."]}}], "notes_on_the_results": {"notes": ["Neither spin has a gap at the Fermi level in HSE06."]}, "run_times": {"this_property": ["Our DFT code, HSE06 single point with band energies (4 atoms, 7×7×7 k-mesh, bands at 4 k-points, spin-polarised): 10 s on 16 vCPUs (AMD EPYC).", "Our DFT code, HSE06 single point (4 atoms, 7×7×7 k-mesh, spin-polarised): 9 s on 16 vCPUs (Intel Xeon).", "Together these used 5.1 vCPU-minutes."]}}